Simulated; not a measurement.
{"subject": "Segregation of Ni in place of Ti to the (011) twin boundary of TiSi2 (C54)", "series": ["Guests in place of Ti at the (011) twin boundary of TiSi2 (C54), in which the guest changes", "Ni in place of Ti at the grain boundaries of TiSi2 (C54), in which the boundary changes"], "method": "Plane-wave PAW r²SCAN, at a cutoff of 480 eV, with no spin–orbit coupling, zero-point energy or entropy. The periodic cell has 192 sites and one guest for every 1.13 nm² of the boundary, 11.2 Å from its images. Its size is fixed, and its second boundary, whose atoms are held, is 12.0 Å away. The learned potential PET-MAD proposed forms at the boundary from 24 starts. r²SCAN relaxed 2 of those forms, mostly the likeliest to be lowest. The perfect crystal, in a cell of 96 sites, was searched likewise. Throughout, the perfect crystal included, the guest replaces one Ti atom. It may prefer another sort of site, which isn't compared here. A guest beside a vacancy wasn't tried, and a large one may lie lower there. Relaxations ran to 0.015 eV/Å, looser than the program's default, on 4 k-points with a Gaussian smearing of 0.25 eV. Each energy is a single point on 22 k-points, at a smearing of 0.15 eV, with a search for lower electronic states, extrapolated to no smearing. In those the program solves a few k-points and interpolates to the rest, which isn't its default, and the search's trials take a coarser mesh. The other cells' meshes are about as dense. The other methods are such single points on r²SCAN's lowest structures, scaled to their own volume of TiSi2: PBEsol (360 eV, lengths × 0.996) and RPBE (360 eV, lengths × 1.0114). Neighbours are an element's atoms up to 1.25 times as far as its nearest. A segregation energy is a form's energy less that of the guest's lowest form in the perfect crystal, so a negative one means that the boundary binds it. Whether the guest would dissolve or precipitate isn't tested.", "known_errors": "In our tests on 6 cases in conducting compounds, twice the area moved the lowest segregation energy by 0.03 eV on average (3% of the mean size, and at most 0.05 eV), and the change in the work of separation by 0.02 eV on average (2% of the mean size, and at most 0.03 eV). Harder searches on other potentials found a form over 0.05 eV lower, in the bulk or at the boundary, in 1 of 20 random cases, and on the faces in 1 of 20. The wider cells were of NiAl, RuAl and TiN, the searches were in those, ZrN and TaN, and neither had a silicide or an antisite.", "lab_check": "Too few measurements could be compared to pass or fail our segregation energies in conducting compounds. Against the only one, a loosely measured free energy in NiAl, r²SCAN bound the guest too strongly, by 438% of the measured size.", "clean_boundary": {"method": "r²SCAN", "crystal": "C54", "disorientation_deg": 88.03, "energy_J_m2": 0.273, "excess_volume_A": 0.12, "work_of_separation_J_m2": 3.71, "roomiest_hole_radius_A": 2.19, "roomiest_hole_radius_in_the_bulk_A": 1.74, "repeat_in_coincidence_cells": 1, "found_by": "A search of 1,394 trials on interatomic potentials, ranked by the learned PET-MAD, varied the grains' slide, the boundary's number of atoms and its repeat, at the crystal's composition. r²SCAN relaxed the lowest candidates, and this is the lowest of those that ended soundly, or the simplest that ties with it."}, "in_the_perfect_crystal": [{"form": "in place of Ti", "r²SCAN": {"site_without_the_guest": {"neighbours": "10 Si at a mean 2.67 Å and 4 Ti at a mean 3.19 Å", "Voronoi_volume_A3": 14.0}, "guest_to_neighbours_A": {"Si": [2.49, 2.49, 2.49, 2.5, 2.78, 2.79, 2.79, 2.81, 2.84, 2.86], "Ti": [3.2, 3.2, 3.22, 3.22]}, "guest_Voronoi_volume_A3": 14.1, "largest_move_of_the_host_A": 0.08, "guest_Bader_charge_e": -0.16}}], "at_the_boundary": [{"form": "in place of Ti, on the plane (the roomiest site)", "such_places_per_nm2": 7.07, "r²SCAN": {"site_without_the_guest": {"neighbours": "10 Si at a mean 2.71 Å and 4 Ti at a mean 3.23 Å", "Voronoi_volume_A3": 15.1}, "guest_to_neighbours_A": {"Si": [2.48, 2.48, 2.56, 2.57, 2.8, 2.81, 2.82, 2.83, 2.92, 2.92], "Ti": [3.14, 3.28, 3.29, 3.29]}, "guest_Voronoi_volume_A3": 15.2, "largest_move_of_the_host_A": 0.07, "guest_Bader_charge_e": -0.08, "segregation_energy_eV": -0.1}}, {"form": "in place of Ti, 3.0 Å from the plane (the tightest site)", "such_places_per_nm2": 14.13, "r²SCAN": {"site_without_the_guest": {"neighbours": "10 Si at a mean 2.66 Å and 4 Ti at a mean 3.21 Å", "Voronoi_volume_A3": 13.9}, "guest_to_neighbours_A": {"Si": [2.41, 2.46, 2.52, 2.54, 2.61, 2.64, 2.7, 2.89, 2.93, 2.95], "Ti": [3.13, 3.22, 3.24, 3.3]}, "guest_Voronoi_volume_A3": 13.8, "largest_move_of_the_host_A": 0.12, "guest_Bader_charge_e": -0.18, "segregation_energy_eV": 0.08}}], "lowest_form": {"segregation_energy_eV": {"r²SCAN": -0.1, "PBEsol": -0.03, "RPBE": -0.07}, "agreement": "In r²SCAN and RPBE the boundary binds the guest. In PBEsol the value is within 0.05 eV of zero. They span 0.07 eV, or 70% of the largest."}, "cohesion": {"method": "The cell is parted at the weakest cut that was found for the clean boundary (others may be as weak) by 13 Å of vacuum, with a dipole correction, and relaxed. The change in the work of separation is the guest's energy on the faces less that in its lowest form at the boundary (Rice and Wang's measure), so a positive one strengthens it and a negative one embrittles it. This is ideal brittle parting, with no plasticity, and it matters only as far as the guest gathers there. r²SCAN relaxed 2 of the potential's forms on the faces.", "lab_check": "Too few measurements could be compared to pass or fail our changes to cohesion in conducting compounds. r²SCAN had the right sign for 0 of 2 guests that mechanical tests find to strengthen NiAl's boundaries, or for 2 of 2 with the guest left where the cut finds it. No other compound was checked.", "with_the_guest_in_its_lowest_form_on_or_just_under_either_face": {"form": "in place of Ti, 1.7 Å beneath the outermost plane of a face that ends in Si", "r²SCAN": {"site_without_the_guest": {"neighbours": "7 Si at a mean 2.62 Å and 3 Ti at a mean 3.17 Å"}, "guest_off_that_site_A": 0.46, "guest_to_neighbours_A": {"Si": [2.29, 2.31, 2.35, 2.46, 2.53, 2.61, 2.68], "Ti": [2.79, 3.27, 3.29]}, "guest_Voronoi_volume_A3": 16.3, "largest_move_of_the_host_A": 0.29, "guest_Bader_charge_e": -0.46, "change_in_work_function_eV": 0.03, "segregation_energy_eV": -1.75}, "change_in_work_of_separation_eV_per_guest": {"r²SCAN": -1.65, "PBEsol": -1.64, "RPBE": -1.48}, "at_this_coverage": {"r²SCAN": {"J_m2": -0.23, "percent_of_the_clean_work": -6.3}}, "agreement": "The methods agree on the sign. In r²SCAN, PBEsol and RPBE it lowers the work of separation of the boundary. They span 0.17 eV, or 10% of the largest."}, "with_the_guest_left_where_that_cut_finds_it": "the same form"}, "structure": {"about": "The lowest form at the boundary, relaxed in r²SCAN, in Å, from the guest outwards. The boundary is normal to z.", "cell": [[9.558, 5.923, 0.0], [-9.558, 5.923, 0.0], [0.0, 0.0, 23.911]], "atoms": "Ni 0.00 0.00 0.00; Si 1.11 0.97 1.99; Si 1.10 0.97 -2.00; Si -1.18 1.97 1.13; Si -1.18 1.97 -1.15; Si 2.34 -1.04 1.14; Si 2.33 -1.04 -1.16; Si -0.06 -1.98 2.01; Si -0.06 -1.98 -2.02; Si -2.48 -1.00 1.16; Si -2.48 -1.00 -1.18; Ti 1.15 2.92 -0.01; Ti -1.24 0.07 3.04; Ti 1.18 -3.07 -0.01; Ti -1.24 0.07 -3.05; Si 1.13 -0.84 3.95; Si 1.13 -0.84 -3.96; Si 3.55 1.98 1.14; Si 3.54 1.98 -1.15; Si -3.62 1.01 1.98; Si -3.62 1.01 -2.00; Si -1.24 -3.96 1.14; Si -1.24 -3.96 -1.15; Si -0.06 3.97 2.00; Si -0.06 3.96 -2.02; Si -0.05 2.12 3.97; Si -0.05 2.12 -3.98; Ti -3.58 2.87 -0.01; Ti 3.51 0.09 2.98; Ti 3.51 0.09 -3.00; Ti -3.58 -3.01 -0.01; Ti 4.68 -0.06 -0.01; Ti 2.32 -2.89 3.03; Ti 2.32 -2.89 -3.04; Ti -2.46 -2.88 3.02; Ti -2.46 -2.88 -3.03; Ti -4.85 -0.04 -0.01; Ti 2.31 3.04 3.02; Ti 2.31 3.04 -3.03; Ti -2.45 3.03 3.02; Ti -2.45 3.03 -3.03; Si 1.15 -4.93 1.99; Si 1.15 -4.93 -2.00; Si -3.65 -0.85 3.97; Si -3.65 -0.85 -3.99; Si 4.72 -1.96 1.98; Si 4.72 -1.96 -2.00; Si -0.05 -3.81 3.97; Si -1.25 -1.87 5.02; Si -0.05 -3.81 -3.98; Si -1.25 -1.87 -5.03; Si -4.83 -1.95 1.99; Si -4.83 -1.95 -2.00; Si 2.32 1.09 5.01; Si 2.33 1.09 -5.02; Si -2.45 1.10 5.02; Si -2.45 1.10 -5.03; Ti -0.09 5.86 -0.01; Ti -0.06 0.17 5.96; Ti -0.06 0.18 -5.97; Si 5.93 1.00 1.98; Si 5.93 1.00 -1.99; Si 3.53 -1.87 5.01; Si 3.53 -1.87 -5.03; Si -6.02 1.96 1.15; Si -6.02 1.96 -1.16; Si 4.72 2.11 3.96; Si 4.72 2.11 -3.98; Si 1.13 5.07 3.98; Si 1.13 5.07 -3.99; Si -1.26 4.06 5.02; Si -1.26 4.06 -5.03; Si -4.83 2.11 3.97; Si -4.83 2.11 -3.98; Ti 1.14 -2.78 5.97; Ti 1.14 -2.79 -5.98; Ti -6.02 0.08 3.02; Ti -6.02 0.08 -3.03; Ti 1.13 3.14 5.97; Ti 1.14 3.14 -5.99; Si 5.90 -0.85 3.96; Si 5.90 -0.85 -3.98; Si 7.10 -1.01 1.15; Si 7.10 -1.01 -1.16; Si 2.32 -0.74 6.92; Si 2.32 -0.74 -6.93; Si -1.25 2.22 6.93; Si -2.45 -0.75 6.93; Si -1.25 2.22 -6.94; Si -7.23 -1.01 1.15; Si -7.23 -1.00 -1.16; Si -2.45 -0.75 -6.94; Ti -3.65 -2.78 5.96; Ti -3.65 -2.78 -5.98; Ti 4.72 0.17 5.97; Ti 4.72 0.17 -5.98; Ti -3.65 3.14 5.96; Ti -3.65 3.14 -5.98; Ti -4.84 0.17 5.97; Ti -4.84 0.17 -5.98; Si -1.25 -3.71 6.93; Si -1.25 -3.71 -6.94; Si -6.03 -1.87 5.01; Si -6.03 -1.87 -5.03; Si 3.53 2.22 6.92; Si 3.53 2.22 -6.94; Si 1.12 1.20 7.97; Si 1.12 1.20 -7.98; Si -0.05 -1.76 7.97; Si -0.05 -1.76 -7.98; Ti -0.06 -5.75 5.97; Ti -0.06 -5.74 -5.98; Si 3.53 -3.70 6.92; Si 3.53 -3.71 -6.94; Si 7.10 1.10 5.01; Si 7.10 1.10 -5.03; Ti 8.31 0.09 3.02; Si -3.65 1.21 7.97; Ti 8.31 0.08 -3.03; Si -3.65 1.21 -7.98; Si -7.23 1.09 5.01; Si -7.23 1.09 -5.03; Si -0.05 4.17 7.97; Si -0.05 4.17 -7.98; Ti -1.24 0.27 8.92; Ti -1.24 0.27 -8.93; Si 1.13 -4.72 7.97; Si 1.13 -4.72 -7.98; Si 4.73 -1.76 7.97; Si 4.73 -1.76 -7.98; Si -4.83 -1.76 7.97; Si -4.83 -1.76 -7.98; Ti 3.54 0.27 8.92; Ti 2.32 -2.69 8.92; Ti 3.54 0.27 -8.93; Ti 2.32 -2.69 -8.93; Ti -2.46 -2.69 8.92; Ti -2.46 -2.69 -8.93; Ti 2.32 3.23 8.92; Ti 2.32 3.23 -8.93; Ti -2.46 3.23 8.92; Ti -2.46 3.23 -8.93; Si 7.10 -0.75 6.92; Si 7.10 -0.75 -6.94; Si 5.90 1.21 7.97; Si 5.90 1.21 -7.98; Si -7.23 -0.74 6.93; Si 1.14 -0.65 9.96; Si -7.23 -0.75 -6.94; Si 1.14 -0.65 -9.97; Si -0.07 2.31 9.96; Si -0.07 2.31 -9.97; Si -0.07 -3.61 9.96; Si -0.07 -3.61 -9.97; Si -3.64 -0.65 9.96; Si -3.64 -0.65 -9.97; Ti -6.02 0.27 8.92; Ti -6.02 0.27 -8.93; Si -1.24 -1.61 10.79; Si -1.24 -1.61 -10.81; Si 2.32 1.35 10.79; Si 2.32 1.35 -10.81; Si -2.46 1.35 10.79; Si -2.46 1.35 -10.81; Si 4.71 2.31 9.96; Si 4.71 2.31 -9.97; Si -4.85 2.31 9.96; Si -4.85 2.31 -9.97; Si 3.54 -1.61 10.79; Si 3.54 -1.61 -10.81; Si 5.92 -0.65 9.96; Si 5.92 -0.65 -9.97; Si -1.24 4.31 10.79; Si -1.24 4.31 -10.81; Ti -0.10 0.41 11.95; Ti 8.32 0.27 8.92; Ti 8.31 0.27 -8.93; Ti 1.17 -2.55 11.95; Si -6.02 -1.61 10.79; Ti 1.17 3.37 11.95; Si -6.02 -1.61 -10.81; Ti -3.61 -2.55 11.95; Ti 4.68 0.41 11.95; Ti -4.88 0.41 11.95; Ti -3.61 3.37 11.95; Si 7.09 1.35 10.79; Si 7.09 1.35 -10.81; Si -8.42 -0.65 9.96; Si -8.42 -0.65 -9.97; Si -7.24 1.35 10.79; Si -7.24 1.35 -10.81; Ti -0.10 -5.51 11.95"}, "run_times": ["relaxations with the learned potential PET-MAD, which propose the guest's sites, 3 runs (96 to 192 atoms): 67 to 221 s each on 16 vCPUs (AMD EPYC).", "r²SCAN relaxation, 4 runs (96 to 192 atoms): 104 to 478 s each on 8 vCPUs (AMD EPYC).", "r²SCAN single point, with a search for lower electronic states, in the DFT code (96 atoms): 502 s on 8 vCPUs (AMD EPYC).", "r²SCAN single point, with a search for lower electronic states, in the DFT code, 5 runs (96 to 192 atoms): 23 to 64 s each on one H200.", "PBEsol stresses of the perfect crystal, for its lattice, in the DFT code (6 atoms): 76 s on 16 vCPUs (AMD EPYC).", "PBEsol single point, with a search for lower electronic states, in the DFT code, 2 runs (96 atoms): 225 to 233 s each on 8 vCPUs (AMD EPYC, Intel Xeon).", "RPBE stresses of the perfect crystal, for its lattice, in the DFT code (6 atoms): 59 s on 16 vCPUs (AMD EPYC).", "RPBE single point, with a search for lower electronic states, in the DFT code, 2 runs (96 atoms): 158 to 178 s each on 8 vCPUs (AMD EPYC, Intel Xeon).", "r²SCAN relaxation, 7 runs (192 atoms): 15 to 39 s each on one H200.", "r²SCAN single point, with a search for lower electronic states, in the DFT code (192 atoms): 43 s on one H100.", "PBEsol single point, with a search for lower electronic states, in the DFT code (192 atoms): 24 s on one H100.", "PBEsol single point, with a search for lower electronic states, in the DFT code, 3 runs (192 atoms): 24 to 28 s each on one H200.", "RPBE single point, with a search for lower electronic states, in the DFT code, 4 runs (192 atoms): 20 to 34 s each on one H200."]}